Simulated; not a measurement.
{"formula": "Sr3AlSb3", "space_group": "Pnma", "property": "orbital make-up of the electronic states", "method": {"name": "r²SCAN+rVV10, with Löwdin's projections of the states", "program": "our DFT code", "known_error": "In our tests on 61 crystals, our DFT code and VASP agreed within 0.05 eV on a centre and 1 point on a share nine times in ten, but another choice of orbitals often changes a share by 10 to 60% of itself, and typically moves a centre by 0.1 eV, or by 0.3 for an early metal's d and 0.7 for a metal's p."}, "notes": ["Our DFT code projects the states on free atoms' orbitals, made orthogonal by Löwdin's method, and our own script averages over energy, so counts and shares are approximate.", "A shell's centre is the mean energy of the middle 80% of its filled states, over all its element's atoms, and its marks are the means around their 10% and 90% points. Its count includes its share of the bonds, so a formally empty shell has one too.", "Energies are from the valence-band top, and states are counted down to −17 eV. A shell may have gaps between its marks, so its centre is a mean and needn't be a level. Weight in a distant band can pull a mark far out, and the centre too.", "The shares of the highest filled and the lowest empty state are means over any states that are degenerate with them. Those within 0.3 eV can differ, since a flatter band nearby can outweigh that state.", "The rest of the states lies in shells that aren't named, such as most elements' outer s, or in no orbital, as between the atoms. Most metals' empty p shells aren't projected on, so their neighbours' counts and shares take in part of that weight.", "The empty d shell of Sr is projected on for the shares, and not for the counts.", "The d shell of Sr is wide enough to take in part of the neighbours' states, so its weight in the filled states can be too high.", "These states are calculated without spin–orbit coupling, which would split Sb 5p.", "The remaining notes are on the crystal's structure and ground state.", "Without spin–orbit coupling, a narrow gap in r²SCAN+rVV10 of a compound of Sb, Te, Hg or Tl can be too wide as well as too narrow.", "With spin–orbit coupling a gap in r²SCAN+rVV10 is usually too narrow, so it needn't be nearer the real one than the gap without."], "caution": "The crystal's structure or ground state is in some doubt; see the notes after the results.", "structure": {"cell": {"a": 13.489, "b": 4.672, "c": 14.79}, "sites": [["Sr", "4c", 0.065, 0.25, 0.1085], ["Sr", "4c", 0.2727, 0.25, 0.2807], ["Sr", "4c", 0.355, 0.25, 0.9918], ["Al", "4c", 0.0675, 0.25, 0.7039], ["Sb", "4c", 0.0345, 0.25, 0.3451], ["Sb", "4c", 0.1082, 0.25, 0.8856], ["Sb", "4c", 0.2467, 0.25, 0.619]], "relaxed_in": "r²SCAN+rVV10", "starting_structure": "a guess, made by putting other elements into another crystal's structure, and relaxing or resizing it with learned potentials"}, "values": {"filled_shells": {"Al 3p": {"electrons_per_atom": 2.1, "centre_eV": null, "lower_mark_eV": null, "upper_mark_eV": -1.7}, "Sb 5s": {"electrons_per_atom": 1.7, "centre_eV": -8.77, "lower_mark_eV": -9.7, "upper_mark_eV": -6.1}, "Sb 5p": {"electrons_per_atom": 4.5, "centre_eV": -1.72, "lower_mark_eV": -3.6, "upper_mark_eV": -0.7}}, "shares_within_0.3_eV_of_the_valence_band_top_percent": {"Sb 5p": 83, "Sr 4d": 13, "Al 3p": 1, "the rest": 3}, "shares_within_0.3_eV_of_the_conduction_band_bottom_percent": {"Sr 4d": 31, "Al 3p": 23, "Sb 5p": 11, "Sb 5s": 7, "the rest": 27}, "shares_of_the_highest_filled_state_percent": {"Sb 5p": 88, "Sr 4d": 10, "the rest": 2}, "shares_of_the_lowest_empty_state_percent": {"Sr 4d": 39, "Al 3p": 26, "Sb 5p": 10, "Sb 5s": 5, "the rest": 20}}, "ground_state": {"method": "r²SCAN+rVV10", "program": "our DFT code", "energy_above_hull_meV_per_atom": 12, "magnetic_order": "none"}, "notes_on_the_results": {"notes": ["Part of Al 3p lies far down, among the s bands, which pull its lower mark down to −8.9 eV, and can pull its centre too, which comes out at −4.03 eV, so neither is given as a value.", "The remaining notes are on the crystal's structure and ground state.", "The crystal lies 12 meV per atom above another structure of this formula, one from the Materials Project in space group Cmce.", "The ground state's band edges weren't searched for again with spin–orbit coupling, so its gap with that may be too wide."]}, "run_times": {"this_property": ["Our DFT code, r²SCAN+rVV10 single point with density of states, 2 runs (28 atoms, 54 k-points, 240-point k-mesh for the density of states): 88 s to 2.1 min each on 16 vCPUs (AMD EPYC).", "Of these, the runs added for the analysis of the shells (methods run: r²SCAN+rVV10) used 34 vCPU-minutes.", "Of these, the runs added for the analysis of the band edges (methods run: r²SCAN+rVV10) used 23 vCPU-minutes.", "A calculation may also rest on runs that weren't added for it."]}}